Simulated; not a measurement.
{"formula": "InCl3", "space_group": "C2/m", "property": "spin–orbit splittings at the band edges", "method": {"name": "r²SCAN with spin–orbit coupling", "program": "dft", "known_error": "In our tests on 11 semiconductors with no atom heavier than tellurium, r²SCAN's split-off energies were typically 5% under the measured ones (in Carrier and Wei, arXiv:cond-mat/0403409), while its gaps are usually too narrow, and its spin splittings have had only one test against measurement (Sakano et al., arXiv:1205.3005)."}, "notes": ["The bands, and so the gap, were made self-consistent with spin–orbit coupling, with no atom moved.", "The crystal has an inversion, which with time reversal keeps every level twofold, so no band's spins are split.", "Coordinates of k are in the reciprocal axes of the conventional cell.", "The remaining notes are on the crystal's structure and ground state.", "The gap of a halide in r²SCAN+rVV10 is typically 25 to 35% too narrow, by our tests."], "structure": {"cell": {"a": 6.413, "b": 11.092, "c": 6.277, "beta": 109.52}, "sites": [["In", "4g", 0, 0.1664, 0], ["Cl", "4i", 0.2269, 0, 0.2457], ["Cl", "8j", 0.2458, 0.1751, 0.758]], "relaxed_in": "r²SCAN+rVV10", "starting_structure": "a calculated one from the Materials Cloud three-dimensional crystals database, as copied in the data set Massive Atomic Diversity"}, "values": {"r²SCAN_gap_without_the_coupling_eV": 4.12, "r²SCAN_gap_with_the_coupling_eV": 4.12, "valence_top_at": "zone-boundary point k = (0, 1, 0)", "conduction_bottom_at": "Γ", "valence_spin_splitting_meV": 0, "valence_spin_splitting_coefficient_α_eV_Å": 0, "conduction_spin_splitting_meV": 0, "conduction_spin_splitting_coefficient_α_eV_Å": 0}, "ground_state": {"method": "r²SCAN+rVV10", "program": "dft", "energy_above_hull_meV_per_atom": 0, "magnetic_order": "none"}, "notes_on_the_results": {"notes": ["Without the coupling, neither edge is a threefold level that lies clear of the other bands, so no split-off energy is given."]}, "run_times": {"this_property": ["r²SCAN single point, 2 runs (8 atoms): 7 s (40 k-points) and 13 s (192 k-points) on 4 vCPUs (AMD EPYC).", "r²SCAN single point with band energies, 2 runs (8 atoms, 40 k-points): 9 s (bands at 20 k-points) and 17 s (bands at 118 k-points) on 4 vCPUs (AMD EPYC).", "r²SCAN+SOC single point with band energies (8 atoms, 40 k-points, with a search for the band edges over many further k-points): 11 s on 16 vCPUs (AMD EPYC).", "Together these used 6.0 vCPU-minutes."]}}